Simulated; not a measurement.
{"formula": "CeTaN2S", "space_group": "P4mm", "property": "magnetic ground state among collinear orders", "method": {"name": "r²SCAN", "program": "dft", "known_error": "On compounds of Ce, Yb and the actinides in our tests, it told rightly whether a magnet has a net moment or is an antiferromagnet in 29 of 41, and gave moments to 30 of 43 that have no magnetic order. Its competing phases and elements may have used any of our builds. Put on one zero, their energies agreed within 0.13 meV per atom in nine of ten, but about one magnetic run in fifty ended in another state."}, "notes": ["The moments are spins alone, and a site's is that within a sphere whose radius is about 0.4 of its atom's shortest bond.", "The values with spin–orbit coupling rest on a further run, with no atom moved and the spins started along c. All the others leave it out. A small change in Ce's spin doesn't show that the coupling matters little.", "r²SCAN leaves the 4f electron of trivalent Ce at the Fermi level, which can make an insulator a metal. A partly filled 4f shell has several states in r²SCAN, and a calculation can end in one that is up to 0.1 eV per atom above the lowest.", "r²SCAN can give a metal moments that are too large, or that the real one lacks, and can choose the wrong order.", "The moment on Ce is the spin alone, without the orbital moment, which opposes the spin and is usually larger."], "caution": "Some of these results are doubtful; see the notes after them.", "structure": {"cell": {"a": 3.917, "c": 5.762}, "sites": [["Ce", "1a", 0, 0, 0], ["Ta", "1b", 0.5, 0.5, 0.338], ["N", "2c", 0.5, 0, 0.238], ["S", "1b", 0.5, 0.5, 0.7488]], "relaxed_in": "r²SCAN", "starting_structure": "a calculated one from the Alexandria database"}, "values": {"magnetic_order": "antiferromagnetic", "kind_of_order_is_decided_in_this_method": false, "net_moment_μB_per_formula_unit": 0.0, "site_moments_μB": {"Ce": [0.82, -0.82]}, "with_spin_orbit": {"sizes_of_spin_moments_μB": {"Ce": 0.79}}, "without_it_on_the_same_k_points": {"sizes_of_spin_moments_μB": {"Ce": 0.81}}, "list_of_orders": [{"order": "the ground state's order (spins opposed in half of the Ce–Ce pairs at 3.90 Å and all at 5.80 Å)", "energy_meV_per_magnetic_atom": -84}, {"order": "spins opposed in half of the Ce–Ce pairs at 3.90 Å and half at 5.80 Å", "energy_meV_per_magnetic_atom": -83}, {"order": "spins opposed in half of the Ce–Ce pairs at 3.90 Å and none at 5.80 Å", "energy_meV_per_magnetic_atom": -83}, {"order": "parallel spins", "energy_meV_per_magnetic_atom": 0}, {"order": "spins opposed in all of the Ce–Ce pairs at 3.90 Å and all at 5.80 Å", "energy_meV_per_magnetic_atom": 68}]}, "ground_state": {"method": "r²SCAN", "program": "dft", "energy_above_hull_meV_per_atom": 77}, "notes_on_the_results": {"notes": ["By their coarse meshes of k-points, the list's energies can be several meV off.", "The magnetic order is undecided, since the states that were compared may fill their orbitals differently. The values are for the one that ends lowest. Spins are opposed in half of the Ce–Ce pairs at 3.92 Å and in all at 5.54 Å. The spins form alternating (101) layers, 3.2 Å apart.", "This is the lowest state found from eight collinear starts. The list's distances and energies, per Ce, are from rougher runs with fewer k-points, on the structure relaxed from parallel spins. With the two compared states relaxed and with the full k-points, this state lies 88 meV per Ce below parallel spins. The list leaves out further states, from +5.4 up.", "In our runs on such 4f spins, the parallel order and the best opposed one mostly lie within a few meV, so a difference this large probably comes from another filling of the 4f orbitals. So the order is in doubt.", "In its magnetic order, a distortion shifts atoms by up to 0.01 Å, which is averaged out in the structure that is given."]}}